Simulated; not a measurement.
{"property": "hyperfine couplings of a paramagnetic defect, as ESR and ENDOR would see them", "host": "zinc-blende GaAs", "formula": "GaAs", "defect": "Ga on a site of As next to Zn on a site of Ga", "symbol": "Ga_As–Zn_Ga", "charge": 0, "spin_S": "1/2", "method": "Every coupling is calculated by DFT, and not measured, in the plane-wave PAW program VASP 6.6.1 (a patched build), with the tensors as in Szász, Hornos, Marsman and Gali (Phys. Rev. B 88, 075202). Each is under its method's name: the screened hybrid HSE06; DD-PBE0, an unscreened hybrid with a share of 1/ε∞ = 0.086 of exact exchange (with ε∞ from r²SCAN in our DFT code); the meta-GGA r²SCAN; or the GGA PBEsol. With less exact exchange a trapped carrier tends to spread further. The cell has 216 sites, on r²SCAN's lattice from our DFT code, with one mean-value k-point, a cutoff of 400 eV and the PAW files As_GW, Ga_GW and Zn_GW. The starting structure and the spin came from an earlier search over sites, shapes and spins, in r²SCAN and HSE06 in our DFT code. HSE06 relaxed it at that spin, aiming at forces under 0.05 eV/Å. Each method was then made self-consistent at that one structure and spin, from HSE06's orbitals. To show the one k-point's error, which is probably smaller in the hybrids, PBEsol was also run on a 2×2×2 Monkhorst–Pack mesh. It leaves out the frozen core's polarisation at As, Ga and Zn. No quadrupole coupling is given for Ga, as the field gradient there depends too much on the PAW file or on spin–orbit coupling. The calculation is scalar-relativistic, with no spin–orbit coupling, and so has no g shift and no orbital term. It has no vibrations either. Nuclear spins, moments and abundances are from EasySpin's table, after Stone (IAEA INDC(NDS)-0658 and 0650). For Zn the quadrupole moment is from Stone's later table (INDC(NDS)-0833).", "lab_check": "For nuclei other than transition-metal guests' own, the method passed its check against 73 measured couplings of 45 centres: HSE06's median error in a coupling's size was 7%, with 65 within 30%. DD-PBE0's was 7%, r²SCAN's 10% and PBEsol's 19%. HSE06's median error in 16 measured quadrupole couplings' sizes was 8%, and 58 of 71 centres had the point group of their source's model. Signs weren't checked, and many of the measured values were read from abstracts or from others' tables. Another 8 measured centres have no finished calculation.", "known_error": "In tests in HSE06 on a few centres, the largest coupling of the atom with the most spin changed by up to 7% in a cell twice as large (5 centres, in SiC, AlN, Si₃N₄ and HfO₂), by up to 3% with a higher cutoff and finer grids (9 centres), and by under 1% when relaxed further (10). In the first two of those tests, weaker couplings changed by up to 11% and 6%. All of those were at the Γ point. For five more centres in smaller cells of InGaZnO₄, In₂O₃ and ZnO, three of them at a mean-value point, the higher cutoff and finer grids changed none by over 4%. In narrower gaps the spin reaches further, and the errors are larger: for Se⁺ in Si, in PBEsol, 512 sites on a mesh changed the nearest Si's coupling by about 20%, and a weaker one by over a factor of two. Each PAW file was tested on a few small radicals or free ions, against all-electron X2C in PySCF in the same functional, with the coupling's operator by our own code. Each isotope below has VASP's error in a for the worst test with s-like spin, and for the worst with pure p or d spin, whose a comes from polarisation alone, where there was such a test. Those errors are percentages of the all-electron HSE06 value, and a positive one lies on the side away from zero. With p or d spin, much of r²SCAN's and PBEsol's difference from HSE06 in a is this error in the core's treatment, so b and the atoms' spins compare the functionals more fairly. The field gradients weren't tested in that way. Quadrupole couplings of B, Zn, Ga, Ge and In may be somewhat off. Searching 61 defects again, with three times the random moves, found a lower state at 7 of their 183 stable charges (4%).", "definitions": "Couplings are for H = S·A·I, with the state's whole spin S, and include the sign of the isotope's magnetic moment. The isotropic part a is the contact term. The axial part b is half of the dipolar principal value of largest size, so an axial tensor has a + 2b along its axis and a − b across it. At g = 2, 28.0 MHz splits a line by 1 mT. Vzz is the electric field gradient's principal value of largest size, and η is |Vxx − Vyy|/|Vzz|. In the methods other than HSE06, b and Vzz are from the principal values whose axes lie nearest to HSE06's. An atom's spin is the net spin, in electrons, of all the space that is nearer to it than to any other atom, so a vacancy's is shared among its neighbours. The parts by angular momentum are those within its PAW sphere, which misses much of a diffuse orbital and can take in some of a neighbour's. Places are in Å from the defect's middle. They and the axes are in the Cartesian frame of the primitive cell below. A small v is a vacancy.", "notes": ["In HSE06 16% of the net spin lies on the half of the cell's atoms that are furthest from the defect and from its main spins, so its couplings probably depend on the cell's size."], "structure_in_HSE06": {"in_words": "One Ga lies on a 4-fold site of As, with 3 Ga at 2.40 to 2.50 Å. One Zn lies 0.39 Å from a 4-fold site of Ga, with 3 As at 2.39 to 2.40 Å. Those two atoms are 3.13 Å apart.", "atoms_as_element_x_y_z_spin": ["Ga 0.92 -0.92 -0.88 0.23", "Zn -0.92 0.92 0.88 0.00", "As -2.11 2.10 -0.82 0.00", "Ga 2.14 -2.15 0.77 0.00", "As 0.80 2.09 2.07 0.01", "As -2.09 -0.80 2.07 0.01", "Ga 2.10 0.79 -2.24 0.13", "Ga -0.79 -2.12 -2.24 0.13"]}, "spin_on_all_atoms_by_element": {"HSE06": {"As": 0.42, "Ga": 0.57, "Zn": 0.0}, "DD-PBE0": {"As": 0.47, "Ga": 0.52, "Zn": 0.0}, "r²SCAN": {"As": 0.47, "Ga": 0.53, "Zn": 0.0}, "PBEsol": {"As": 0.51, "Ga": 0.48, "Zn": 0.01}, "PBEsol on the mesh": {"As": 0.51, "Ga": 0.48, "Zn": 0.01}}, "isotopes": {"⁶⁹Ga": {"I": "3/2", "γ/2π_MHz/T": 10.248, "Q_barn": 0.171, "natural_abundance_percent": 60.108, "tests_on_radicals": {"with s-like spin": {"all_electron_a_in_HSE06_MHz": 1783, "VASP's_error_percent": {"HSE06": 1, "r²SCAN": -4, "PBEsol": 1}}, "with pure p spin": {"all_electron_a_in_HSE06_MHz": -310, "VASP's_error_percent": {"HSE06": 6, "r²SCAN": 39, "PBEsol": 2}}, "VASP's_error_in_b_in_HSE06_percent": 3}}, "⁶⁷Zn": {"I": "5/2", "γ/2π_MHz/T": 2.669, "Q_barn": 0.122, "natural_abundance_percent": 4.1, "tests_on_radicals": {"with s-like spin": {"all_electron_a_in_HSE06_MHz": 577, "VASP's_error_percent": {"HSE06": -2, "r²SCAN": -1, "PBEsol": 0}}, "VASP's_error_in_b_in_HSE06_percent": 3}}, "⁷⁵As": {"I": "3/2", "γ/2π_MHz/T": 7.315, "Q_barn": 0.314, "natural_abundance_percent": 100.0, "tests_on_radicals": {"with s-like spin": {"all_electron_a_in_HSE06_MHz": 1127, "VASP's_error_percent": {"HSE06": 2, "r²SCAN": -3, "PBEsol": 3}}, "with pure p spin": {"all_electron_a_in_HSE06_MHz": -25.0, "VASP's_error_percent": {"HSE06": 43, "r²SCAN": 218, "PBEsol": -30}}, "VASP's_error_in_b_in_HSE06_percent": 1}}}, "about_the_shells": "No symmetry was imposed on the runs. The approximate point group has those of the crystal's operations that keep the nearby atoms within 0.07 Å (0.2 Å in a flexible network, if its bonds match), and the main spins and their couplings within 15%, in HSE06 or on a mesh if one was run. Spins and tensors are averaged over it, since the supercell and its k-point often have less symmetry than the defect. Where they split like nuclei by more than that, the group found is too low. A shell is the nuclei of one element that lie about as far from the defect's middle and whose principal values match within about 5% of the largest, by symmetry or by chance. Its values are their mean, and its place, neighbours and axis are those of one of them. Only the defect's own atoms, those with the most spin and the most strongly coupled are given, and none that lies nearly as close to the defect's image in the next cell. The values are for one frozen structure, whose spin can be gathered on fewer atoms than ESR finds. A real centre that hops or tunnels between like distortions shows their average, and one on another of the host's sites may differ.", "approximate_point_group": "Cs", "shells": [{"nucleus": "⁶⁹Ga", "count": 1, "role": "the defect's own and the one with the most spin in HSE06", "place_Å": "0.92 -0.92 -0.88", "neighbours": "3 Ga at 2.40 to 2.50 Å", "spin_on_each_atom": {"HSE06": 0.228, "DD-PBE0": 0.197, "r²SCAN": 0.203, "PBEsol": 0.167, "PBEsol on the mesh": 0.165}, "spin_in_its_sphere_in_HSE06": {"s": -0.004, "p": 0.201, "d": 0.01}, "isotropic_a_MHz": {"HSE06": -127, "DD-PBE0": -79.5, "r²SCAN": -149, "PBEsol": -31.5, "PBEsol on the mesh": -31.1}, "axial_b_MHz": {"HSE06": 81.7, "DD-PBE0": 68.9, "r²SCAN": 75.9, "PBEsol": 56.9, "PBEsol on the mesh": 44.9}, "principal_values_in_HSE06_MHz": [-216, -202, 36.2], "axis_of_b_in_HSE06": "0.71 0.71 0.00"}, {"nucleus": "⁶⁷Zn", "count": 1, "role": "the defect's own", "place_Å": "-0.92 0.92 0.88", "from_the_nearest_atom_with_the_most_spin_Å": 3.13, "neighbours": "3 As at 2.39 to 2.40 Å", "spin_on_each_atom": {"HSE06": 0.002, "DD-PBE0": 0.004, "r²SCAN": 0.002, "PBEsol": 0.005, "PBEsol on the mesh": 0.006}, "spin_in_its_sphere_in_HSE06": {"s": -0.001, "p": 0.001, "d": 0.001}, "isotropic_a_MHz": {"HSE06": -2.68, "DD-PBE0": -2.46, "r²SCAN": -2.24, "PBEsol": -1.83, "PBEsol on the mesh": -1.76}, "axial_b_MHz": {"HSE06": -0.29, "DD-PBE0": -0.33, "r²SCAN": -0.36, "PBEsol": -0.36, "PBEsol on the mesh": -0.24}, "principal_values_in_HSE06_MHz": [-3.26, -2.64, -2.13], "quadrupole_coupling_eQVzz/h_MHz": {"HSE06": 43.5, "DD-PBE0": 42.2, "r²SCAN": 42.7, "PBEsol": 40.4, "PBEsol on the mesh": 41.0}, "η_in_HSE06": 0.02}, {"nucleus": "⁶⁹Ga", "count": 2, "place_Å": "-0.79 -2.12 -2.24", "from_the_nearest_atom_with_the_most_spin_Å": 2.5, "neighbours": "3 As at 2.42 to 2.47 Å and 1 Ga at 2.50 Å", "spin_on_each_atom": {"HSE06": 0.128, "DD-PBE0": 0.108, "r²SCAN": 0.113, "PBEsol": 0.092, "PBEsol on the mesh": 0.083}, "spin_in_its_sphere_in_HSE06": {"s": 0.013, "p": 0.1, "d": 0.01}, "isotropic_a_MHz": {"HSE06": 173, "DD-PBE0": 157, "r²SCAN": 146, "PBEsol": 154, "PBEsol on the mesh": 131}, "axial_b_MHz": {"HSE06": 42.7, "DD-PBE0": 35.4, "r²SCAN": 38.9, "PBEsol": 28.8, "PBEsol on the mesh": 25.8}, "principal_values_in_HSE06_MHz": [258, 132, 129], "axis_of_b_in_HSE06": "0.60 0.58 0.55"}, {"nucleus": "⁷⁵As", "count": 2, "place_Å": "3.56 2.11 -0.76", "from_the_nearest_atom_with_the_most_spin_Å": 4.02, "neighbours": "4 Ga at 2.45 to 2.46 Å", "spin_on_each_atom": {"HSE06": 0.062, "DD-PBE0": 0.059, "r²SCAN": 0.06, "PBEsol": 0.054, "PBEsol on the mesh": 0.044}, "spin_in_its_sphere_in_HSE06": {"s": 0.002, "p": 0.035, "d": 0.001}, "isotropic_a_MHz": {"HSE06": 30.4, "DD-PBE0": 23.8, "r²SCAN": 36.9, "PBEsol": 24.3, "PBEsol on the mesh": 22.9}, "axial_b_MHz": {"HSE06": 24.1, "DD-PBE0": 22.7, "r²SCAN": 23.6, "PBEsol": 20.8, "PBEsol on the mesh": 15.8}, "principal_values_in_HSE06_MHz": [78.6, 7.4, 5.12], "axis_of_b_in_HSE06": "0.69 0.69 0.20", "quadrupole_coupling_eQVzz/h_MHz": {"HSE06": 19.8, "DD-PBE0": 16.6, "r²SCAN": 16.8, "PBEsol": 13.5, "PBEsol on the mesh": 12.1}, "η_in_HSE06": 0.94}, {"nucleus": "⁶⁹Ga", "count": 1, "caution": "Some of these results are doubtful; see the notes after them.", "place_Å": "2.14 -2.15 0.77", "from_the_nearest_atom_with_the_most_spin_Å": 2.4, "neighbours": "1 Ga at 2.40 Å and 3 As at 2.44 to 2.49 Å", "spin_on_each_atom": {"HSE06": -0.003, "DD-PBE0": 0.0, "r²SCAN": -0.002, "PBEsol": 0.003, "PBEsol on the mesh": 0.017}, "spin_in_its_sphere_in_HSE06": {"s": -0.005, "p": -0.007, "d": 0.005}, "isotropic_a_MHz": {"HSE06": -75.6, "DD-PBE0": -56.1, "r²SCAN": -52.3, "PBEsol": -41.4, "PBEsol on the mesh": -9.05}, "axial_b_MHz": {"HSE06": -1.42, "DD-PBE0": -0.88, "r²SCAN": -1.35, "PBEsol": -0.65, "PBEsol on the mesh": 4.78}, "principal_values_in_HSE06_MHz": [-78.5, -74.4, -74.0], "axis_of_b_in_HSE06": "0.59 -0.59 0.54", "notes_on_the_results": {"caution": ["Between the one k-point and the mesh, PBEsol differs by over a third in this shell's largest hyperfine coupling, so every method is rough there."]}}, {"nucleus": "⁷⁵As", "count": 2, "place_Å": "3.54 -0.72 -3.57", "from_the_nearest_atom_with_the_most_spin_Å": 3.77, "neighbours": "4 Ga at 2.46 to 2.48 Å", "spin_on_each_atom": {"HSE06": 0.03, "DD-PBE0": 0.028, "r²SCAN": 0.029, "PBEsol": 0.026, "PBEsol on the mesh": 0.023}, "spin_in_its_sphere_in_HSE06": {"s": 0.001, "p": 0.016, "d": 0.001}, "isotropic_a_MHz": {"HSE06": 20.0, "DD-PBE0": 17.6, "r²SCAN": 24.9, "PBEsol": 18.5, "PBEsol on the mesh": 16.6}, "axial_b_MHz": {"HSE06": 11.8, "DD-PBE0": 11.0, "r²SCAN": 11.4, "PBEsol": 10.0, "PBEsol on the mesh": 8.05}, "principal_values_in_HSE06_MHz": [43.6, 9.26, 7.07], "axis_of_b_in_HSE06": "0.81 0.02 -0.58", "quadrupole_coupling_eQVzz/h_MHz": {"HSE06": 22.8, "DD-PBE0": 21.5, "r²SCAN": 21.2, "PBEsol": 20.3, "PBEsol on the mesh": 18.3}, "η_in_HSE06": 0.45}, {"nucleus": "⁷⁵As", "count": 2, "caution": "Some of these results are doubtful; see the notes after them.", "place_Å": "-4.94 -6.40 -0.75", "from_the_nearest_atom_with_the_most_spin_Å": 8.03, "neighbours": "4 Ga at 2.45 to 2.46 Å", "spin_on_each_atom": {"HSE06": 0.02, "DD-PBE0": 0.022, "r²SCAN": 0.022, "PBEsol": 0.022, "PBEsol on the mesh": 0.015}, "spin_in_its_sphere_in_HSE06": {"s": 0.001, "p": 0.012}, "isotropic_a_MHz": {"HSE06": 7.88, "DD-PBE0": 5.66, "r²SCAN": 11.2, "PBEsol": 6.54, "PBEsol on the mesh": 8.89}, "axial_b_MHz": {"HSE06": 8.4, "DD-PBE0": 8.89, "r²SCAN": 9.0, "PBEsol": 9.03, "PBEsol on the mesh": 5.56}, "principal_values_in_HSE06_MHz": [24.7, -0.72, -0.32], "axis_of_b_in_HSE06": "0.70 0.69 -0.20", "quadrupole_coupling_eQVzz/h_MHz": {"HSE06": -7.54, "DD-PBE0": -8.08, "r²SCAN": -7.63, "PBEsol": -8.47, "PBEsol on the mesh": -2.31}, "η_in_HSE06": 0.37, "notes_on_the_results": {"caution": ["Between the one k-point and the mesh, PBEsol differs by over a third in this shell's quadrupole coupling, so every method is rough there."]}}, {"nucleus": "⁶⁹Ga", "count": 2, "place_Å": "4.98 3.52 -2.18", "from_the_nearest_atom_with_the_most_spin_Å": 6.16, "neighbours": "4 As at 2.45 to 2.46 Å", "spin_on_each_atom": {"HSE06": 0.017, "DD-PBE0": 0.016, "r²SCAN": 0.016, "PBEsol": 0.015, "PBEsol on the mesh": 0.014}, "spin_in_its_sphere_in_HSE06": {"s": 0.001, "p": 0.013, "d": 0.004}, "isotropic_a_MHz": {"HSE06": 11.2, "DD-PBE0": 11.2, "r²SCAN": 12.9, "PBEsol": 14.4, "PBEsol on the mesh": 18.0}, "axial_b_MHz": {"HSE06": 6.03, "DD-PBE0": 5.65, "r²SCAN": 6.01, "PBEsol": 5.12, "PBEsol on the mesh": 4.26}, "principal_values_in_HSE06_MHz": [23.2, 5.49, 4.77], "axis_of_b_in_HSE06": "0.61 0.58 -0.55"}], "agreement_between_methods": {"about": "Each is against HSE06. The overlap is 1 − Σ|s − s′|/Σ(|s| + |s′|) over all atoms, and is 1 where their spins are the same. The counts and the mean are over the shells above that have a principal value of 5 MHz or more in HSE06, and the mean is of the changes' sizes, in the principal value whose axis lies nearest to that of HSE06's largest.", "DD-PBE0": {"overlap_of_the_atoms'_spins": 0.92, "shells_with_the_same_sign_of_a": "7 of 7", "same_strongest_shell": true, "mean_change_in_the_largest_principal_value_percent": 14}, "r²SCAN": {"overlap_of_the_atoms'_spins": 0.94, "shells_with_the_same_sign_of_a": "7 of 7", "same_strongest_shell": false, "mean_change_in_the_largest_principal_value_percent": 13}, "PBEsol": {"overlap_of_the_atoms'_spins": 0.84, "shells_with_the_same_sign_of_a": "7 of 7", "same_strongest_shell": true, "mean_change_in_the_largest_principal_value_percent": 22}}, "host_crystal": {"space_group": "F-43m", "primitive_cell_Å": ["2.8340 -2.8341 0.0000", "-2.8340 0.0000 -2.8340", "2.8340 2.8341 0.0000"], "supercell_matrix": [[3, 6, 3], [3, 0, 3], [3, 0, -3]], "nearest_image_Å": 17}, "run_times": ["a rough start in PBEsol or PBEsol+U, an HSE06 relaxation, and the couplings in HSE06 and then in the three other methods, and in PBEsol on a mesh, in VASP (216 atoms): 7,532 s on 32 vCPUs (Intel Xeon)."]}